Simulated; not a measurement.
{"formula": "MgCrO4", "space_group": "Cmcm", "property": "surface energy and band edges", "of": {"face": "(0 1 1)", "termination": "4 O, with Cr at 0.53 Å beneath it as cut"}, "method": {"name": "r²SCAN on a slab, with HSE06 for the band edges that are marked so", "program": "dft", "known_error": "In our tests on ten faces, ionisation energies were on average 0.4 eV off in HSE06 and 0.8 in r²SCAN, and up to 1.1 and 1.7 too low (MgO), and seven faces' affinities 0.3 and 0.4 eV off on average, and up to 0.9 and 1.2; the surface energy is untested."}, "notes": ["The band edges are the crystal's own, and leave out the face's states in the gap.", "The cut breaks 10.5 Mg–O (2.07 to 2.10 Å) bonds per nm², for the two new faces together.", "The slab is bare and stoichiometric. A learned potential (PET-OMat) chose its cut and starting positions, from which r²SCAN relaxed it, with its middle held. A reconstruction may have been missed.", "The remaining notes are on the crystal's structure and ground state.", "In a chromate or an alkali metal's vanadate, the gap in r²SCAN can be too wide, as four were by 15 to 23% in our tests."], "values": {"surface_energy_J_per_m2": 0.55, "ionisation_energy_eV": 8.45, "electron_affinity_eV": 5.78, "ionisation_energy_hse06_eV": 9.18, "electron_affinity_hse06_eV": 5.4, "gap_at_face_eV": 2.05, "filled_surface_states_above_valence_top_eV": 0.62, "tensile_surface_stress_averaged_over_directions_N_per_m": 0.3, "outer_atoms_move_out_from_slab_middle_A": {"O": {"least": -0.07, "greatest": 0.24}}}, "structure": {"cell": {"a": 5.485, "b": 8.314, "c": 6.345}, "sites": [["Mg", "4a", 0, 0, 0], ["Cr", "4c", 0, 0.3587, 0.25], ["O", "8f", 0, 0.2467, 0.0438], ["O", "8g", 0.2479, 0.973, 0.25]], "relaxed_in": "r²SCAN", "starting_structure": "a calculated one from the Materials Project", "slab": {"atoms": 84, "thickness_A": 17.7, "surface_cell": {"a": 5.48, "b": 10.46, "gamma": 90.0}}}, "ground_state": {"method": "r²SCAN", "program": "dft", "energy_above_hull_meV_per_atom": 0, "magnetic_order": "none"}, "run_times": {"this_property": ["The learned potential PET-OMat, first guess at the structure, which DFT may not use (12 atoms): 8 s on 4 vCPUs (Intel Xeon).", "The learned potential PET-OMat, screening and relaxations of candidate slabs, 3 runs (at most 128 atoms): from 83 s (1 face) to 12 min (13 faces) on 16 vCPUs, summing to 15 min.", "r²SCAN relaxation in a fixed cell (60 atoms, 6 k-points, cell with vacuum, 5 steps): 22 s on 16 vCPUs (AMD EPYC).", "r²SCAN single point, 3 runs: from 6 s (12 atoms, 80 k-points) to 1.9 min (60 atoms, 8 k-points, cell with vacuum) on 4 vCPUs, summing to 2.3 min.", "r²SCAN relaxation in a fixed cell, 7 runs (cell with vacuum): from 13 s (36 atoms, 12 k-points, 5 steps) to 45 s (72 atoms, 8 k-points, 6 steps) on 16 vCPUs (AMD EPYC), summing to 3.5 min.", "r²SCAN single point, 10 runs (cell with vacuum): from 11 s (60 atoms, 6 k-points) to 30 s (84 atoms, 8 k-points) on 16 vCPUs (AMD EPYC), summing to 3.2 min.", "r²SCAN single point, 2 runs: 8 s (12 atoms, 120 k-points) and 22 s (36 atoms, 6 k-points, cell with vacuum) on 4 vCPUs (AMD EPYC).", "r²SCAN single point with band energies, 4 runs (cell with vacuum): from 36 s (60 atoms, 20 k-points, bands at 22 k-points) to 54 s (84 atoms, 8 k-points, bands at 18 k-points) on 16 vCPUs (AMD EPYC), summing to 3.0 min.", "r²SCAN single point with band energies, 2 runs (12 atoms, bands at 1 k-point): 7 s (64 k-points) and 8 s (84 k-points) on 4 vCPUs (AMD EPYC).", "HSE06 single point with band energies (12 atoms, 84 k-points, bands at 1 k-point): 16 s on 16 vCPUs (AMD EPYC).", "HSE06 single point, 4 runs (6 k-points, cell with vacuum): from 29 s (36 atoms) to 83 s (60 atoms) on 16 vCPUs (AMD EPYC), summing to 4.5 min.", "Together these used 8.1 vCPU-hours.", "These runs were for 4 cuts of its faces together."]}}